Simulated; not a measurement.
{"formula": "Li2CeVO4", "space_group": "I-4m2", "property": "relaxed structure and formation energy", "method": {"name": "r²SCAN+U (U = 1 eV on Ce and 1 eV on V)", "program": "dft", "known_error": "On oxides and halides of Ce and uranium in our tests, it missed measured formation enthalpies by 0.04 eV per atom on average."}, "notes": ["A learned potential took the relaxation's first steps, and DFT finished it. No distortion of lower symmetry was looked for, except any that an order of spins or orbitals brings, so the crystal may be unstable against one.", "The hull is built from a list of measured and predicted phases of these elements, in the same method. Most of those were relaxed by a learned potential and then loosely by DFT, which in a few left the potential's cell as it was.", "The energies of the metals with a U, and of O₂, F₂ and Cl₂, each have a shift that is fitted to measured formation enthalpies.", "A label such as Li1 counts that element's sites, in the structure's order.", "The formation energy is relative to bcc Li, Ce's fitted energy, V's fitted energy and O₂'s fitted energy.", "Our list of phases has no other structure of this formula, so none was compared.", "Its gap is called direct or indirect in the zone of the magnetic cell, which is twice as large as the crystal's primitive cell and folds its bands.", "In our tests on oxides, the gap in r²SCAN with a U missed measured ones by 0.5 eV on average, and was about as often too wide as too narrow.", "r²SCAN+U can choose the wrong magnetic order, or give one to a crystal that really has none."], "structure": {"cell": {"a": 4.443, "c": 8.944}, "sites": [["Li", "2a", 0, 0, 0], ["Li", "2c", 0, 0.5, 0.25], ["Ce", "2b", 0, 0, 0.5], ["V", "2d", 0, 0.5, 0.75], ["O", "4e", 0, 0, 0.2467], ["O", "4f", 0, 0.5, 0.5148]], "relaxed_in": "r²SCAN+U (U = 1 eV on Ce and 1 eV on V)", "before_relaxation": {"source": "a calculated one from the Alexandria database", "space_group": "I-4m2", "cell": {"a": 4.491, "c": 9.047}, "sites": [["Li", "2a", 0, 0, 0], ["Li", "2c", 0, 0.5, 0.25], ["Ce", "2b", 0, 0, 0.5], ["V", "2d", 0, 0.5, 0.75], ["O", "4e", 0, 0, 0.2504], ["O", "4f", 0, 0.5, 0.5127]]}}, "values": {"formation_energy_eV_per_atom": -2.681, "energy_above_hull_meV_per_atom": 126, "band_gap_eV": 1.02, "gap_is_direct": false, "least_direct_gap_eV": 1.05, "density_g_per_cm3": 5.06, "volume_Å3_per_atom": 11.03, "magnetic_order": "antiferromagnetic", "kind_of_order_is_decided_in_this_method": true, "net_moment_μB_per_formula_unit": 0.0, "dimensions_of_bonding": 3, "is_polar": false, "nearest_neighbours_Å": {"V–O": 2.1, "Li–O": 2.21, "Ce–O": 2.23}, "neighbours": {"Li1": "6 O (2 at 2.21 and 4 at 2.23 Å) [LiO₆ octahedron, angles 87 to 93°]", "Li2": "6 O (4 at 2.22 and 2 at 2.37 Å) [LiO₆ octahedron]", "Ce": "6 O (4 at 2.23 and 2 at 2.27 Å) [CeO₆ octahedron, angles 87 to 93°]", "V": "6 O (2 at 2.10 and 4 at 2.22 Å) [VO₆ octahedron]", "O1": "3 Li (1 at 2.21 and 2 at 2.22 Å), 2 V at 2.22 Å and 1 Ce at 2.27 Å", "O2": "1 V at 2.10 Å, 3 Li (2 at 2.23 and 1 at 2.37 Å) and 2 Ce at 2.23 Å"}, "shortest_distances_of_other_pairs_Å": {"Li–Ce": 3.14, "Li–V": 3.14, "Li–Li": 3.15, "Ce–V": 3.15}, "lowest_mixture_of_other_formulas": [{"formula": "LiVO2", "space_group": "R-3m", "share_of_atoms": 0.5, "formation_energy_eV_per_atom": -2.481, "structure_is_from": "the Materials Project"}, {"formula": "Ce2O3", "space_group": "Ia-3", "share_of_atoms": 0.312, "formation_energy_eV_per_atom": -3.795, "structure_is_from": "the Materials Project"}, {"formula": "Li2O", "space_group": "Fm-3m", "share_of_atoms": 0.188, "formation_energy_eV_per_atom": -2.031, "structure_is_from": "the Materials Project"}], "energy_above_that_mixture_meV_per_atom": 126}, "notes_on_the_results": {"notes": ["Through its 6 O, Li1 shares edges with 4 Li, 4 Ce and 4 V, and corners with 4 Li (Li–O–Li 173°) and 2 Ce. Through its 6 O, Li2 shares edges with 4 Li, 4 Ce and 4 V, and corners with 4 Li (Li–O–Li 178°) and 2 V. Through its 6 O, Ce shares edges with 8 Li and 4 V, and corners with 2 Li and 4 Ce (Ce–O–Ce 173°). Through its 6 O, V shares edges with 8 Li and 4 Ce, and corners with 2 Li and 4 V (V–O–V 178°).", "Occupations of the f and d shells' natural orbitals, out of 1 for each spin, with U = 1 eV on Ce and 1 eV on V: Ce, 0.15, 0.12, 0.09, 0.05, 0.04, 0.03, 0.01 in both spins; V, majority 0.96, 0.89 × 2, 0.18, 0.16 and minority 0.15, 0.13, 0.05 × 3."]}, "run_times": {"relaxation_and_ground_state": ["The learned potential PET-OMat, first guess at the structure, which DFT may not use (8 atoms): 9 s on 4 vCPUs (Intel Xeon).", "r²SCAN+U single point, 8 runs: from 13 s (8 atoms, 128 k-points, light settings) to 79 s (8 atoms, 600 k-points, spin-polarised) on 4 vCPUs (Intel Xeon), summing to 4.9 min.", "r²SCAN+U single point (16 atoms, 216 k-points, spin-polarised): 70 s on 16 vCPUs (Intel Xeon).", "r²SCAN+U relaxation (8 atoms, 200 k-points, spin-polarised, 6 steps): 2.0 min on 4 vCPUs (Intel Xeon).", "r²SCAN+U relaxation (16 atoms, 60 k-points, spin-polarised, 6 steps): 32 s on 16 vCPUs (Intel Xeon).", "r²SCAN+U single point with band energies, 2 runs (16 atoms, 216 k-points, spin-polarised): 58 s (bands at 26 k-points) and 59 s (bands at 78 k-points) on 16 vCPUs (Intel Xeon).", "Together these used 87 vCPU-minutes."]}}